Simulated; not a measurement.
{"formula": "AcBeThN3", "space_group": "P2_1/m", "property": "refractive index and optical absorption", "method": {"name": "r²SCAN by independent particles, moved to HSE06's gap, without excitons, local fields, phonons or spin–orbit coupling", "program": "dft", "known_error": "In our tests on 54 crystals with direct gaps over 1.2 eV, it missed the refractive index measured below the gap by 3% on average, while Abbe numbers were about a quarter too high, and absorption near the edge was often only half the measured."}, "notes": ["The onsets share the error of HSE06's gap. In our tests on 150 semiconductors to which it gave 1 to 4 eV, HSE06 missed the measured gap by 0.3 eV on average, and was up to about 1 eV too narrow in ionic ones.", "The remaining notes are on the crystal's structure and ground state.", "With spin–orbit coupling a gap in r²SCAN is usually too narrow, so it needn't be nearer the real one than the gap without."], "caution": "Some of these results are doubtful; see the notes after them.", "structure": {"cell": {"a": 7.162, "b": 3.568, "c": 7.674, "beta": 100.86}, "sites": [["Be", "2e", 0.1041, 0.25, 0.0655], ["Ac", "2e", 0.7188, 0.25, 0.1737], ["Th", "2e", 0.6913, 0.25, 0.6549], ["N", "2e", 0.343, 0.25, 0.1273], ["N", "2e", 0.3481, 0.25, 0.5755], ["N", "2e", 0.9923, 0.25, 0.855]], "relaxed_in": "r²SCAN", "starting_structure": "a calculated one from the Alexandria database"}, "values": {"refractive_index_at_long_wavelengths": 2.58, "electronic_permittivity": 6.64, "refractive_index_at_589_nm": 2.81, "refractive_index_at_589_nm_by_polarisation": {"at 15° from c": 2.72, "at 26° from a": 2.82, "along b": 2.87}, "birefringence_at_long_wavelengths": 0.096, "birefringence_at_589_nm": 0.149, "abbe_number": null, "onset_of_direct_absorption_at_1_per_μm_eV": 2.17, "onset_above_band_gap_eV": 0.72, "onset_of_direct_absorption_at_10_per_μm_eV": 3.33, "direct_absorption_at_589_nm_per_μm": 0.61, "efficiency_of_an_ideal_solar_cell_0.5_μm_thick_by_direct_absorption_percent": 13.9}, "ground_state": {"method": "r²SCAN", "program": "dft", "energy_above_hull_meV_per_atom": 17, "magnetic_order": "none"}, "notes_on_the_results": {"notes": ["Every transition is moved up by 0.49 eV, which makes the least direct gap 1.68 eV, as in HSE06. The band gap in HSE06 is 1.45 eV, and without phonons nothing is absorbed between the two.", "The transition across r²SCAN's least direct gap, at Γ, is forbidden or nearly so: its Kane energy 2|p|²/m is under 0.01 eV. The first transition at that point whose mean Kane energy is 1 eV or more lies 1.86 eV higher.", "Direct absorption that is under 1 per μm, but can still matter in a thick piece, begins at the least direct gap of 1.68 eV.", "Some polarisation reaches 1 per μm at 2.13 eV, and at 2.23 eV all of them do, a spread of 0.11 eV. The first polarisation lies at 3° from a and the last along b, 90° apart.", "Up to 9 eV, the mean ε₂, smoothed by 0.1 eV, has peaks of 6.2 at 4.5 eV and 7.5 at 6.0 eV.", "Light of 589 nm lies above the direct gap, so the index there is the real part of a complex one, which we haven't tested and which can change fast with the wavelength. The mean index rises by 0.1077 from 656 to 486 nm, for an Abbe number of 16.8, which doesn't count, since the crystal absorbs at or near those wavelengths.", "Sunlight (AM1.5G) offers 31.0 mA/cm² above the band gap of 1.45 eV, of which a film 500 nm thick on a mirror, with no reflection at its front, absorbs 13.4 by direct transitions. With only the radiative loss of a perfect absorber with that gap, a film's efficiency would be 13.9%.", "Spin–orbit coupling, which is left out, narrows the band gap by 0.15 eV, but hardly changes the least direct one.", "The remaining notes are on the crystal's structure and ground state.", "At its size, the gap in r²SCAN is typically 20 to 40% too narrow, by our tests, and can be under half the real one."]}, "run_times": {"this_property": ["HSE06 single point with band energies (12 atoms, 80 k-points, bands at 2 k-points): 48 s on 16 vCPUs (Intel Xeon).", "r²SCAN single point with independent-particle optics, 2 runs (12 atoms, 180 k-points): 44 s (1 k-point for the optics, 65 empty bands) and 36 min (88 empty bands, k·p interpolation between the k-points) on 4 vCPUs (Intel Xeon).", "Together these used 2.6 vCPU-hours."]}}